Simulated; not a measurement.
{"formula": "LaRh4Ge6", "space_group": "I-42m", "property": "orbital make-up of the electronic states", "method": {"name": "r²SCAN, with Löwdin's projections of the states", "program": "our DFT code", "known_error": "In our tests on 61 crystals, our DFT code and VASP agreed within 0.05 eV on a centre and 1 point on a share nine times in ten, but another choice of orbitals often changes a share by 10 to 60% of itself, and typically moves a centre by 0.1 eV, or by 0.3 for an early metal's d and 0.7 for a metal's p."}, "notes": ["Our DFT code projects the states on free atoms' orbitals, made orthogonal by Löwdin's method, and our own script averages over energy, so counts and shares are approximate.", "A shell's centre is the mean energy of the middle 80% of its filled states, over all its element's atoms, and its marks are the means around their 10% and 90% points. Its count includes its share of the bonds, so a formally empty shell has one too.", "Energies are from the Fermi level, and states are counted down to −12 eV, or −17 for La 5d, Ge 4s and Ge 4p. A shell may have gaps between its marks, so its centre is a mean and needn't be a level. Weight in a distant band can pull a mark far out, and the centre too.", "Densities of states are of both spins, and are converged to about 5%, except beside narrow peaks and in dips. Those at the Fermi level are averaged over about 0.1 eV, so beside a steep edge they take in its tail.", "The rest of the states lies in shells that aren't named, such as most elements' outer s, or in no orbital, as between the atoms. Most metals' empty p shells aren't projected on, so their neighbours' counts and shares take in part of that weight.", "The d shell of La is wide enough to take in part of the neighbours' states, so its weight in the filled states and at the Fermi level can be too high.", "The f shell of La is empty in the free atom, so its count is mixed in from other states, and its weight in the filled states and at the Fermi level depends much on the projection."], "structure": {"cell": {"a": 6.638, "c": 8.938}, "sites": [["La", "2a", 0, 0, 0], ["Rh", "8i", 0.1768, 0.1768, 0.4071], ["Ge", "4c", 0, 0.5, 0], ["Ge", "8i", 0.1767, 0.1767, 0.6899]], "relaxed_in": "r²SCAN", "starting_structure": "a calculated one from the Open Quantum Materials Database"}, "values": {"filled_shells": {"La 5d": {"electrons_per_atom": 2.1, "centre_eV": -3.46, "lower_mark_eV": -9.2, "upper_mark_eV": -0.9}, "La 4f": {"electrons_per_atom": 0.2, "centre_eV": -2.3, "lower_mark_eV": -5.6, "upper_mark_eV": -0.5}, "Rh 4d": {"electrons_per_atom": 8.3, "centre_eV": -3.46, "lower_mark_eV": -5.9, "upper_mark_eV": -1.8}, "Ge 4s": {"electrons_per_atom": 1.4, "centre_eV": -9.16, "lower_mark_eV": -11.0, "upper_mark_eV": -4.2}, "Ge 4p": {"electrons_per_atom": 2.5, "centre_eV": -3.72, "lower_mark_eV": -7.2, "upper_mark_eV": -1.1}}, "states_at_the_fermi_level_per_eV_per_atom": 0.31, "mean_states_per_eV_per_atom_in_ranges_from_the_fermi_level": {"−1.5 to 0 eV": 0.32, "−0.3 to 0 eV": 0.27, "0 to 0.3 eV": 0.39, "0 to 1.5 eV": 0.48}, "shares_at_the_fermi_level_percent": {"Ge 4p": 43, "Rh 4d": 41, "La 5d": 8, "Ge 4s": 4, "La 4f": 2, "the rest": 2}, "states_at_the_fermi_level_per_eV_per_atom_of_its_element": {"La 5d": 0.27, "La 4f": 0.059, "Rh 4d": 0.35, "Ge 4s": 0.024, "Ge 4p": 0.25}}, "ground_state": {"method": "r²SCAN", "program": "our DFT code", "energy_above_hull_meV_per_atom": 44, "magnetic_order": "none"}, "notes_on_the_results": {"notes": ["Within 1.5 eV of the Fermi level the density of states, per eV and atom and averaged over about 0.1 eV, is highest (0.65) at +0.80 eV. Within 1.5 eV of the Fermi level it is lowest (0.20) at −0.35 eV."]}, "run_times": {"this_property": ["Our DFT code, r²SCAN single point with density of states (11 atoms, 8×8×8 k-mesh, 14×14×14 k-mesh for the density of states): 53 s on 16 vCPUs (AMD EPYC)."]}}